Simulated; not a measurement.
{"formula": "CuTaTe2", "space_group": "P2_1/m", "property": "electric field gradients and quadrupole couplings", "method": {"name": "r²SCAN", "program": "dft", "known_error": "In our tests on 74 crystals, 83 quadrupole couplings of various elements lay typically 10% from the measured ones, and within 25% four times in five, though small ones can be far off."}, "notes": ["The gradients are for atoms at rest. Vzz is the tensor's principal value of largest size. A coupling is the size of eQVzz/h, for the isotope's tabulated quadrupole moment Q (Stone, IAEA, INDC(NDS)-0833, 2021). A site's number counts its element's sites in the structure's order.", "Spin–orbit coupling is left out, which can move the gradients at and beside Ta and Te. In our tests it moved some heavy elements' by next to nothing, and Bi's in Bi₂Se₃ by over half."], "caution": "Some of these results are doubtful; see the notes after them.", "values": {"sites": {"Cu": {"Vzz_1e21_V_per_m2": 2.06, "asymmetry": 0.49, "Vzz_axis": "at 80° to its shortest bond (to Cu)", "isotope": "63Cu", "quadrupole_coupling_size_MHz": 10.9, "highest_NQR_line_MHz": 5.68}, "Ta": {"Vzz_1e21_V_per_m2": -5.81, "asymmetry": 0.78, "isotope": "181Ta", "quadrupole_coupling_size_MHz": 445, "highest_NQR_line_MHz": 89.1}, "Te1": {"Vzz_1e21_V_per_m2": 7.3, "asymmetry": 0.08}, "Te2": {"Vzz_1e21_V_per_m2": 11.4, "asymmetry": 0.96}}}, "structure": {"cell": {"a": 6.725, "b": 3.843, "c": 7.313, "beta": 108.36}, "sites": [["Cu", "2e", 0.1038, 0.25, 0.0924], ["Ta", "2e", 0.3296, 0.25, 0.5059], ["Te", "2e", 0.5085, 0.25, 0.2111], ["Te", "2e", 0.9921, 0.25, 0.7056]], "relaxed_in": "r²SCAN", "starting_structure": "a calculated one from the Alexandria database"}, "ground_state": {"method": "r²SCAN", "program": "dft", "energy_above_hull_meV_per_atom": 54, "magnetic_order": "none"}, "notes_on_the_results": {"notes": ["By Löwdin's projections, Cu's d orbitals hold 9.80 electrons, and dxy + dx²−y² − (dxz + dyz)/2 − dz² is +0.03, with z along the axis of Vzz. These counts move charge from anions to cations, so they compare only between sites with like neighbours, and to about 0.03 electron. A positive imbalance makes Vzz more positive, but uneven p orbitals, which aren't counted, often outweigh it.", "At Ta, Te1 and Te2, a coarser mesh of k-points may change the gradient by up to a quarter, or by 0.04 × 10²¹ V/m² where it is small.", "Where the asymmetry is near 1, Vzz's sign and axis say little."]}, "run_times": {"this_property": ["r²SCAN single point with electric field gradients, 2 runs (8 atoms): 18 s (1,080 k-points) and 30 s (2,240 k-points) on 16 vCPUs (AMD EPYC).", "r²SCAN single point (8 atoms, 490 k-points): 15 s on 16 vCPUs (AMD EPYC).", "Together these used 17 vCPU-minutes."]}}